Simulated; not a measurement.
{"formula": "Sr8Au2Sn", "space_group": "C2/m", "property": "orbital make-up of the electronic states", "method": {"name": "r²SCAN, with Löwdin's projections of the states", "program": "our DFT code", "known_error": "In our tests on 61 crystals, our DFT code and VASP agreed within 0.05 eV on a centre and 1 point on a share nine times in ten, but another choice of orbitals often changes a share by 10 to 60% of itself, and typically moves a centre by 0.1 eV, or by 0.3 for an early metal's d and 0.7 for a metal's p."}, "notes": ["Our DFT code projects the states on free atoms' orbitals, made orthogonal by Löwdin's method, and our own script averages over energy, so counts and shares are approximate.", "A shell's centre is the mean energy of the middle 80% of its filled states, over all its element's atoms, and its marks are the means around their 10% and 90% points. Its count includes its share of the bonds, so a formally empty shell has one too.", "Energies are from the Fermi level, and states are counted down to −12 eV, or −17 for Sn 5s and Sn 5p. A shell may have gaps between its marks, so its centre is a mean and needn't be a level. Weight in a distant band can pull a mark far out, and the centre too.", "Densities of states are of both spins, and are converged to about 5%, except beside narrow peaks and in dips. Those at the Fermi level are averaged over about 0.1 eV, so beside a steep edge they take in its tail.", "The rest of the states lies in shells that aren't named, such as most elements' outer s, or in no orbital, as between the atoms. Most metals' empty p shells aren't projected on, so their neighbours' counts and shares take in part of that weight.", "The empty d shell of Sr is projected on for the shares, and not for the counts.", "The d shell of Sr is wide enough to take in part of the neighbours' states, so its weight at the Fermi level can be too high.", "These states are calculated without spin–orbit coupling, which would split Au 5d and Sn 5p."], "values": {"filled_shells": {"Au 5d": {"electrons_per_atom": 9.8, "centre_eV": -4.69, "lower_mark_eV": -4.8, "upper_mark_eV": -4.6}, "Sn 5s": {"electrons_per_atom": 1.8, "centre_eV": -6.85, "lower_mark_eV": -6.9, "upper_mark_eV": -4.8}, "Sn 5p": {"electrons_per_atom": 4.4, "centre_eV": -1.47, "lower_mark_eV": -2.3, "upper_mark_eV": -0.5}}, "states_at_the_fermi_level_per_eV_per_atom": 0.5, "mean_states_per_eV_per_atom_in_ranges_from_the_fermi_level": {"−1.5 to 0 eV": 0.61, "−0.3 to 0 eV": 0.6, "0 to 0.3 eV": 0.59, "0 to 1.5 eV": 1.04}, "shares_at_the_fermi_level_percent": {"Sr 4d": 70, "Sn 5p": 5, "Au 5d": 1, "the rest": 23}, "states_at_the_fermi_level_per_eV_per_atom_of_its_element": {"Sr 4d": 0.48, "Au 5d": 0.027, "Sn 5s": 0.01, "Sn 5p": 0.29}}, "structure": {"cell": {"a": 10.037, "b": 14.649, "c": 6.01, "beta": 103.81}, "sites": [["Sr", "4g", 0, 0.241, 0], ["Sr", "4i", 0.3727, 0, 0.1964], ["Sr", "8j", 0.1935, 0.132, 0.586], ["Au", "4h", 0, 0.3156, 0.5], ["Sn", "2a", 0, 0, 0]], "relaxed_in": "r²SCAN", "starting_structure": "a calculated one from the Alexandria database"}, "ground_state": {"method": "r²SCAN", "program": "our DFT code", "energy_above_hull_meV_per_atom": 102, "magnetic_order": "none"}, "notes_on_the_results": {"notes": ["Within 1.5 eV of the Fermi level the density of states, per eV and atom and averaged over about 0.1 eV, is highest (1.29) at +1.25 eV. Within 1.5 eV of the Fermi level it is lowest (0.29) at the lower end of that range."]}, "run_times": {"this_property": ["Our DFT code, r²SCAN single point with density of states, 2 runs (11 atoms, 150 k-points, 704-point k-mesh for the density of states): 39 s to 1.9 min each on 16 vCPUs.", "Of these, the runs added for the analysis of the shells (methods run: r²SCAN) used 10 vCPU-minutes.", "Of these, the runs added for the analysis of the Fermi level (methods run: r²SCAN) used 30 vCPU-minutes.", "A calculation may also rest on runs that weren't added for it."]}}